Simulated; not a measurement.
{"formula": "RhIr2", "space_group": "Immm", "property": "relaxed structure and formation energy", "method": {"name": "r²SCAN", "program": "our DFT code", "known_error": "On alloys and other crystals with few anions or none in our tests, it missed measured formation enthalpies by 0.05 eV per atom and volumes by 1.5% on average. Its competing phases and elements may have used any of our builds. Put on one zero, their energies agreed within 0.13 meV per atom in nine of ten, but about one magnetic run in fifty ended in another state."}, "notes": ["A learned potential took the relaxation's first steps, and DFT finished it. No distortion of lower symmetry was looked for, except any that an order of spins or orbitals brings, so the crystal may be unstable against one.", "The values with spin–orbit coupling rest on a further run, with no atom moved. All the others leave it out. In our tests on six compounds, our DFT code and VASP differed by 0.01 eV per atom on average in the coupling's effect on the formation energy.", "The hull is built from a list of measured and predicted phases of these elements, in the same method. Most of those were relaxed by a learned potential and then loosely by DFT, which in a few left the potential's cell as it was.", "In our tests the cohesive energies of 22 transition metals missed by 0.4 eV per atom on average, and a compound carries its elements' errors in proportion.", "The states at the Fermi level are averaged over about 0.1 eV.", "The formation energy is relative to fcc Rh and fcc Ir.", "Our list of phases has no other structure of this formula, so none was compared."], "values": {"formation_energy_eV_per_atom": -0.029, "energy_above_hull_meV_per_atom": 0, "cohesive_energy_eV_per_atom": 6.59, "band_gap_eV": 0.0, "states_at_fermi_level_per_eV_per_atom": 0.92, "unenhanced_sommerfeld_coefficient_mJ_per_K2_per_mol_of_atoms": 2.16, "density_g_per_cm3": 19.24, "volume_Å3_per_atom": 14.02, "magnetic_order": "none", "formation_energy_with_spin_orbit_eV_per_atom": -0.04, "band_gap_with_spin_orbit_eV": 0.0, "states_at_fermi_level_with_spin_orbit_per_eV_per_atom": 0.93, "dimensions_of_bonding": 3, "is_polar": false, "nearest_neighbours_Å": {"Rh–Ir": 2.69}, "neighbours": {"Rh": "10 Ir (2 at 2.69 and 8 at 2.71 Å) and 2 Rh at 2.71 Å [cuboctahedron]", "Ir": "5 Rh (1 at 2.69 and 4 at 2.71 Å) and 7 Ir (4 at 2.70, 2 at 2.71 and 1 at 2.73 Å) [cuboctahedron]"}, "lowest_mixture_of_other_formulas": [{"formula": "RhIr3", "space_group": "I4/mmm", "share_of_atoms": 0.571, "formation_energy_eV_per_atom": -0.02, "structure_is_from": "the Materials Project"}, {"formula": "Rh4Ir5", "space_group": "I4/mmm", "share_of_atoms": 0.429, "formation_energy_eV_per_atom": -0.028, "structure_is_from": "OQMD"}], "energy_above_that_mixture_meV_per_atom": -5}, "structure": {"cell": {"a": 2.708, "b": 3.83, "c": 8.112}, "sites": [["Rh", "2a", 0, 0, 0], ["Ir", "4i", 0, 0, 0.3319]], "relaxed_in": "r²SCAN", "before_relaxation": {"source": "a calculated one from the Alexandria database", "space_group": "Immm", "cell": {"a": 2.732, "b": 3.863, "c": 8.182}, "sites": [["Rh", "2a", 0, 0, 0], ["Ir", "4i", 0, 0, 0.3315]]}}, "notes_on_the_results": {"notes": ["The relaxed crystal is itself among the listed phases, one from Alexandria.", "No lower state came from starting with parallel or opposed spins."]}, "run_times": {"relaxation_and_ground_state": ["The learned potential PET-MAD, first guess at the structure, which DFT may not use (3 atoms): 13 s on 4 vCPUs (Intel Xeon).", "Our DFT code, r²SCAN single point, 16 runs: from 6 s (3 atoms, 192 k-points, spin-polarised) to 17 s (6 atoms, 480 k-points, spin-polarised, light settings) on 4 vCPUs (AMD EPYC), summing to 2.9 min.", "Our DFT code, r²SCAN relaxation (3 atoms, 960 k-points, 5 steps): 10 s on 4 vCPUs (AMD EPYC).", "Our DFT code, r²SCAN relaxation (3 atoms, 4,608 k-points, 6 steps): 12 s on 16 vCPUs (AMD EPYC).", "Our DFT code, r²SCAN single point with band energies (3 atoms, 1,080 k-points, bands at 711 k-points): 15 s on 4 vCPUs (AMD EPYC).", "Our DFT code, r²SCAN single point with density of states (3 atoms, 3,087 k-points): 20 s on 4 vCPUs (AMD EPYC).", "Our DFT code, r²SCAN+SOC single point with density of states (3 atoms, 3,087 k-points): 17 s on 16 vCPUs (AMD EPYC).", "Together these used 23 vCPU-minutes."]}}